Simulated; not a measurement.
{"formula": "BiAsS3", "space_group": "Pnma", "property": "dielectric response", "method": {"name": "r²SCAN perturbation theory for the field, and r²SCAN+rVV10 finite displacements for the vibrations, at 0 K", "program": "dft", "known_error": "In our tests of r²SCAN on salts of Pb or Bi, without spin–orbit coupling, the static permittivity was typically 17% from the measured one and up to 68% (12 crystals), and the electronic permittivity was typically 26% too low where it was over 10 (6 crystals)."}, "notes": ["The indices and the reflectance, at normal incidence, hold well below the gap and above the vibrations, and the polarisability is by Clausius and Mossotti's relation. A single permittivity is a mean over directions, and the single index and the reflectance follow from the mean electronic permittivity. The principal indices are listed lowest first, and the birefringence is their spread.", "Tensors have x along a and y in the plane of a and b, and a Born tensor is that of the atom at its site's listed position, with a row for each direction of the field. An element's sites are numbered in the structure's order.", "The listed frequencies are harmonic, at Γ and transverse, with each degenerate set given once. Stability away from Γ wasn't calculated.", "The remaining notes are on the crystal's structure and ground state.", "With spin–orbit coupling a gap in r²SCAN+rVV10 is usually too narrow, so it needn't be nearer the real one than the gap without."], "caution": "Some of these results are doubtful; see the notes after them.", "values": {"static_permittivity": 95.5, "electronic_permittivity": 12.7, "ionic_permittivity": 82.8, "refractive_index": 3.56, "principal_refractive_indices": [3.221, 3.41, 4.012], "birefringence": 0.791, "reflectance_below_the_gap": 0.316, "electronic_polarisability_Å3_per_formula_unit": 22.3, "static_permittivity_tensor": [[28.4, 0, 0], [0, 225, 0], [0, 0, 33.3]], "electronic_permittivity_tensor": [[11.6, 0, 0], [0, 16.1, 0], [0, 0, 10.4]], "born_charges_e": [{"site": "Bi", "mean": 4.86, "tensor": [[3.8, 0, 0.24], [0, 5.52, 0], [0.48, 0, 5.27]]}, {"site": "As", "mean": 4.26, "tensor": [[4.13, 0, 1.76], [0, 6.78, 0], [0.09, 0, 1.87]]}, {"site": "S1", "mean": -3.25, "tensor": [[-2.64, 0, -1.2], [0, -4.18, 0], [-0.71, 0, -2.93]]}, {"site": "S2", "mean": -2.63, "tensor": [[-3.36, 0, -1.08], [0, -2.74, 0], [0.27, 0, -1.79]]}, {"site": "S3", "mean": -3.24, "tensor": [[-1.93, 0, 0.1], [0, -5.38, 0], [-0.13, 0, -2.41]]}], "infrared_active_frequencies_cm-1": [20, 42, 54, 70, 83, 85, 115, 119, 151, 160, 187, 208, 211, 217, 224, 247, 270, 277, 284, 299, 314, 332], "permittivity_that_each_adds": [2.59, 1.21, 38.8, 3.56, 0.22, 30.6, 0.33, 0.03, 1.84, 0.0, 0.01, 1.36, 0.17, 0.11, 1.0, 0.32, 0.03, 0.03, 0.2, 0.02, 0.24, 0.07], "other_optical_frequencies_cm-1": [18, 43, 46, 46, 49, 50, 54, 55, 62, 79, 84, 98, 107, 124, 133, 139, 144, 163, 164, 185, 193, 194, 196, 196, 217, 218, 220, 248, 253, 254, 262, 293, 302, 323, 326], "highest_polar_longitudinal_frequency_cm-1": 339}, "structure": {"cell": {"a": 9.406, "b": 3.783, "c": 13.197}, "sites": [["Bi", "4c", 0.0041, 0.25, 0.1391], ["As", "4c", 0.1549, 0.25, 0.5696], ["S", "4c", 0.1611, 0.25, 0.973], ["S", "4c", 0.3028, 0.25, 0.7099], ["S", "4c", 0.4859, 0.25, 0.1263]], "relaxed_in": "r²SCAN+rVV10", "starting_structure": "a calculated one from the Alexandria database"}, "ground_state": {"method": "r²SCAN+rVV10", "program": "dft", "energy_above_hull_meV_per_atom": 49, "magnetic_order": "none"}, "notes_on_the_results": {"notes": ["The least direct gap is only 1.09 eV in r²SCAN, whose gaps are usually too narrow, and spin–orbit coupling is left out, so the electronic permittivity and the figures that follow from it may be far off.", "Of the 82.8 that the ions add to the mean permittivity, 38.8 comes from the vibration at 54 cm⁻¹ (kinetic energy 78% As, 12% Bi and 11% S) and 30.6 from that at 85 cm⁻¹ (69% S and 30% Bi). The lowest vibration that adds 0.1 or more is at 20 cm⁻¹ (59% Bi, 24% S and 17% As), and adds 2.59. The polar vibrations' mean frequency, weighted by what each adds and taken over inverse squares, is 57 cm⁻¹.", "The lowest optical vibration's kinetic energy is 48% Bi and 43% As, and the highest one's 74% S and 24% As.", "The lowest frequency is too near zero to tell whether the crystal would distort, since for such a vibration a real one under 20 cm⁻¹ can't be told from an imaginary one.", "The structure's symmetry forbids piezoelectricity.", "The remaining notes are on the crystal's structure and ground state.", "Spin–orbit coupling narrows the gap in r²SCAN+rVV10 little, if at all. In our tests on such compounds of Pb, Bi or Po, that gap was typically 20 to 30% narrower than HSE06's, which may itself be too wide."]}, "run_times": {"this_property": ["r²SCAN+rVV10 finite-difference Γ-point phonons with their ground state, 2 runs (20 atoms): 3.2 min (48 k-points) and 9.4 min (192 k-points) on 16 vCPUs (AMD EPYC).", "r²SCAN DFPT permittivity and Born charges with their ground state (20 atoms, 48 k-points, 240-point k-mesh for the density and further k-points of its own for the field's response): 2.5 min on 16 vCPUs (AMD EPYC).", "Together these used 4.0 vCPU-hours."]}}